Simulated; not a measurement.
{"formula": "Sr2MgAs2", "space_group": "Cmc2_1", "property": "point defect", "of": {"defect": "Fe on Mg's site"}, "method": {"name": "r²SCAN+rVV10 supercell at one k-point, searched from several starting structures in PBEsol, corrected for its size, and set against HSE06's band edges", "program": "VASP 6.6.1, with our DFT code for the band edges and the permittivity, and pydefect 0.10.1 for the correction", "known_error": "Twenty-nine levels of Ti to Cu, nearly all in tetrahedral semiconductors, were 0.2 eV from measured ones on average, but both in gaps of over 3.5 eV were 0.8 too high; formation energies were 0.5 eV off for Schottky and Frenkel pairs, nearly all in halides, and a like calculation of neutral oxygen vacancies was 0.8 eV off."}, "notes": ["Charges from +4 to −2 were calculated, in a supercell of 50 atoms whose images lie 11.6 Å apart. There, at one mean-value k-point, away from Γ, VASP relaxed 35 defect structures with PBEsol, and then, with r²SCAN+rVV10, the best at each charge that the defect held. A relaxation stops, often at its first step in the second functional, once it is predicted to gain under 4 meV more in the first or 8 meV in the second, and that gain is counted. One that runs out of steps may have up to 50 meV left. The size correction (after Kumagai and Oba) uses a static permittivity of 13.5 to 14.2 by axis.", "Where Fe has a partly filled d or f shell, its levels are less sure, since r²SCAN misplaces such a shell.", "The remaining notes are on the crystal's structure and ground state.", "The gap in r²SCAN+rVV10 is typically 20 to 30% too narrow, by our tests."], "caution": "Some of these results are doubtful; see the notes after them.", "values": {"host_band_gap_eV": 1.85, "stable_charges": [1, 0, -1], "transition_levels": [{"charges": "+1/0", "above_valence_band_eV": 0.6, "below_conduction_band_eV": 1.25}, {"charges": "0/-1", "above_valence_band_eV": 1.44, "below_conduction_band_eV": 0.41}], "formation_energy_with_fermi_level_at_valence_band_top_eV": {"+2": 0.51, "+1": 0.14, "0": 0.74, "-1": 2.18}, "formation_energy_with_fermi_level_in_mid_gap_eV": 0.74, "growth_for_these_energies": {"favours_the_defect": "most", "chemical_potentials_from_elements_at_0_K_eV": {"Fe": 0.0, "Mg": -1.16}, "in_equilibrium_with": ["elemental Fe", "solid SrMg₂As₂ from the Materials Project", "solid Sr₅As₄ (structure by analogy)"]}, "unpaired_electrons": {"+1": 5, "0": 4, "-1": 3}, "capture_of_a_carrier": {"charge_before": 1, "captures": "electron", "zero_phonon_line_eV": 1.25, "relaxation_energy_eV": 0.33, "mean_phonon_energy_meV": 20, "huang_rhys_factor": 16.1, "classical_barrier_to_nonradiative_capture_eV": 0.65, "emission_peak_if_radiative_eV": 0.92, "emission_width_at_300_K_eV": 0.31}}, "structure": {"cell": {"a": 4.438, "b": 16.758, "c": 7.66}, "sites": [["Sr", "4a", 0, 0.0366, 0], ["Sr", "4a", 0, 0.2037, 0.3339], ["Mg", "4a", 0, 0.405, 0.1493], ["As", "4a", 0, 0.1713, 0.7329], ["As", "4a", 0, 0.44, 0.7966]], "relaxed_in": "r²SCAN+rVV10", "starting_structure": "a calculated one, made by putting other elements into a structure from the Materials Project or the Crystallography Open Database and relaxing it with the learned potential PET-OMat"}, "ground_state": {"method": "r²SCAN+rVV10", "program": "our DFT code", "energy_above_hull_meV_per_atom": 0, "magnetic_order": "none"}, "notes_on_the_results": {"notes": ["Aligned by the mean electrostatic potential, HSE06's valence-band top lies 0.23 eV below r²SCAN+rVV10's, and its conduction-band bottom 0.07 eV above r²SCAN+rVV10's, whose gap is 1.54 eV with the supercell's settings. Unless it is said below, a deep level stays put while those edges move, so its depth changes by that edge's shift.", "At a charge of 0, with four unpaired electrons and 95% of the atoms' spin on one Fe, it has 4 As at 2.51 to 2.77 Å, where Mg had 4 As at 2.64 to 2.83 Å. At a charge of −1, with three unpaired electrons and 99% of the atoms' spin on one Fe, it has 4 As at 2.58 to 2.81 Å, where Mg had 4 As at 2.64 to 2.83 Å. At a charge of +1, with five unpaired electrons and 87% of the atoms' spin on one Fe, it has 4 As at 2.49 to 2.61 Å, where Mg had 4 As at 2.64 to 2.83 Å.", "At a charge of +1 the defect can capture an electron from the conduction-band bottom, which frees 1.25 eV. The atoms then move, by 2.3 amu^½ Å in mass-weighted distance, and give 0.33 eV to phonons, so the emission peaks at 0.92 eV. Of that relaxation, 0.11 eV is the correction for the cell's size, mostly for the ions' polarisation beyond it. The motion and its forces are only those within the cell. By the forces that set off that motion, the phonons' mean energy is 20 meV, and so the Huang–Rhys factor is 16. That makes the band 0.19 eV wide at half its height in the cold, and 0.31 eV at 300 K. The two states' parabolas cross 0.65 eV up, which is the classical barrier to capture without light. Any error in HSE06's gap passes into these energies. Stiff modes rule the phonons' mean energy, so the Huang–Rhys factor is a lower bound. This isn't the light of a transition within Fe's own d or f shells, which wasn't calculated. In our tests in GaN, this method's emission peaks were 0.15 to 0.9 eV too low.", "With the Fermi level at the valence-band top, the formation energy is 1.85 eV at a charge of +4 and 1.23 eV at +3. By these runs those charges are never stable, and in a larger cell the defect may not keep them.", "At a charge of +2, where it isn't stable, the last carriers may be the band's own, which only so small a cell holds near the defect. An electron that might trap itself beside it wasn't sought. Only the nearest neighbours are listed, so longer bonds may be left out."]}, "run_times": {"this_property": ["Our DFT code, r²SCAN single point, 2 runs (10 atoms): 8 s (45 k-points) and 20 s (160 k-points) on 4 vCPUs (AMD EPYC).", "Our DFT code, r²SCAN single point with band energies, 3 runs (10 atoms): from 11 s (45 k-points, bands at 9 k-points) to 27 s (45 k-points, bands at 62 k-points) on 4 vCPUs (AMD EPYC), summing to 53 s.", "Our DFT code, HSE06 single point with band energies (10 atoms, 45 k-points, bands at 3 k-points): 84 s on 16 vCPUs (AMD EPYC).", "Our DFT code, r²SCAN DFPT Γ-point phonons, permittivity and Born charges with their ground state (10 atoms, 48 k-points, 324-point k-mesh for the density and further k-points of its own for the field's response): 1.7 min on 16 vCPUs (AMD EPYC).", "pydefect, finite-size charge corrections, 37 runs: 2 to 3 s each on 4 vCPUs, summing to 84 s.", "Its runs, timed or not, include those on the perfect crystal, and any on an element, but not those behind its hull of competing phases."]}}